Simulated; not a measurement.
{"what": "The passage of one Fe atom through monolayer 1T-TiS₂ with one S vacancy in the upper face.", "series": ["Metals through monolayer 1T-TiS₂ with one S vacancy in the upper face (the metal changes)", "Fe through openings in monolayer 1T-TiS₂ (the opening changes)", "Fe through sheets with one chalcogen vacancy in the upper face (the sheet changes)"], "method": "Plane-wave PAW DFT in our DFT code, with a smooth cutoff about 510 eV, Gaussian smearing of 0.05 eV, a dipole correction and a search for lower electronic states at each minimum and top. Structures, and every value that names no other method, are from r²SCAN+rVV10 on a shifted 2×2 k-mesh, at its own lattice constant. The values of HSE06+rVV10, rev-vdW-DF2, RPBE are single points at those structures, and not their own minima or saddles. HSE06's rVV10 has our DFT code's own fitted damping. RPBE has no dispersion. Each value under energies includes the change that r²SCAN+rVV10 gave on a shifted 4×4 k-mesh. The periodic cell is neutral, with one guest, and the sheet free-standing, with no substrate, metal film or field. Energies are static, with no zero-point or thermal terms, and with collinear spin and no spin–orbit coupling.", "search": "The learned potential PET-MAD-S 1.6 proposed the structures: it dropped the atom on up to ten spots of each face (or of one, where they're alike) and put it at 16 random places in the sheet, all within 2.6 Å of the defect's middle, and relaxed 9 ways through, of which 2 had their minima relaxed in DFT. The minima and tops given here were then relaxed in r²SCAN+rVV10, with every atom free and the cell fixed, the tops by a climbing elastic band. The atom was also dropped into the widest channel, and straight over the potential's best landing, in r²SCAN+rVV10 itself. The path is the lowest over all those hops, which may be joined through copies by symmetry. Hops that looked far lower than the highest weren't climbed. No path was tried on which the atom stays behind in place of one of the sheet's, so a lower route may exist.", "lab_check": "The barriers are unchecked, as we found no measured one for a metal's passage through a known opening. Against related measurements, mostly on supported sheets or bulk crystals, r²SCAN+rVV10 missed two of our marks. Taking a top under the free atom's energy plus 0.3 eV as passable, it gave 4 of 5 reported outcomes (3 of them inferred with DFT's help), but not the only one that was blocked, Au at bilayer silica. For K on graphene it gave a binding 46% (0.46 eV) stronger, and a height just over 7% lower, than those on graphite, against marks of 25% and 7%. It met our marks on 6 bond lengths in graphene's holes (1.2% off on average; 4 are EXAFS fits of N-doped carbon powders) and on adatoms' sites and magnetism (5 of 6 right, but not Co's site).", "known_errors": "The search can miss a lower path or minimum. A second one, with other random starts and twice the effort, moved 5 of 58 random cases' barriers by over 0.1 eV: one down by 0.4 eV (53%), and four up by 8 to 14%. Another learned potential led DFT to a barrier over 0.1 eV lower in 2 of 27 (by 4 to 5%), and to such a deeper minimum in 1 of 28 (by 7% of its binding). Cells about twice as large moved 10 barriers by 0.05 eV on average (1.5% of their mean, but 45% of the smallest), and their binding energies by up to 7%, though the cases that depend most on the k-mesh weren't among them. In 4 cases VASP, on the same structures, differed by up to 0.02 eV in the barrier (at most 8%) and up to 0.13 eV in the binding energy (29% of that one).", "definitions": "A minimum counts if the guest has pulled none of the sheet's atoms from its place and lies within 3.4 Å of the defect's axis, or else only where no other was found. A landing is the lowest such one that an atom dropped from that side relaxed into, which can lie within the sheet, or at which the proposed paths stopped at over 1.9 Å from the middle on that side, if the way from there has the same top. A barrier is the path's top over that landing, so it leaves out the energy to get away again afterwards. The binding energy is the free atom's and the empty sheet's, less that of the deepest minimum that counts, which needn't lie on the path. A height is over the sheet's middle plane, as that lies about the atom. The solid metal is bcc Fe.", "empty_sheet": {"cell": "Ti16S31", "unstrained_lattice_constant_A": 3.411, "faces_are_alike": false, "widest_straight_channel_radius_to_the_nuclei_A": 1.9, "cell_moment_muB": {"r²SCAN+rVV10": 1.98, "HSE06+rVV10": 2.0, "rev-vdW-DF2": 1.12, "RPBE": 1.4}, "work_function_of_the_upper_face_eV": 5.68, "about": "This is the lowest form that was found from starts near the plain cut. One whose atoms have hopped to other sites could be lower.", "largest_move_as_the_opening_relaxed_A": 0.4}, "free_atom_moment_muB": {"r²SCAN+rVV10": 4.0, "HSE06+rVV10": 4.0, "rev-vdW-DF2": 4.0, "RPBE": 4.0}, "energies": {"barrier_from_above_eV": {"r²SCAN+rVV10": 1.28, "HSE06+rVV10": 1.06, "rev-vdW-DF2": 1.3, "RPBE": 1.2}, "barrier_from_below_eV": {"r²SCAN+rVV10": 1.68, "HSE06+rVV10": 1.14, "rev-vdW-DF2": 1.79, "RPBE": 1.73}, "binding_energy_eV": {"r²SCAN+rVV10": 4.08, "HSE06+rVV10": 2.92, "rev-vdW-DF2": 4.36, "RPBE": 3.63}, "top_over_the_free_atom_eV": {"r²SCAN+rVV10": -2.39, "HSE06+rVV10": -1.78, "rev-vdW-DF2": -2.57, "RPBE": -1.9}, "deepest_minimum_over_the_solid_metal_eV": {"r²SCAN+rVV10": 0.81}, "top_over_the_solid_metal_eV": {"r²SCAN+rVV10": 2.49}, "deepest_minimum_over_an_adatom_on_the_perfect_sheet_eV": {"r²SCAN+rVV10": 0.19, "HSE06+rVV10": 0.44, "rev-vdW-DF2": 0.09, "RPBE": 0.14}, "top_over_an_adatom_on_the_perfect_sheet_eV": {"r²SCAN+rVV10": 1.87, "HSE06+rVV10": 1.58, "rev-vdW-DF2": 1.88, "RPBE": 1.87}}, "agreement": {"barrier_from_above": "The 4 functionals span 0.24 eV (19% of r²SCAN+rVV10's value), and agree on the sign.", "binding_energy": "The 4 functionals span 1.44 eV (35% of r²SCAN+rVV10's value), and agree on the sign.", "top_over_the_free_atom": "The 4 functionals span 0.79 eV (33% of r²SCAN+rVV10's value), and agree on the sign."}, "rates": {"about": "log₁₀ of the passages a second of an atom at the upper landing, by Arrhenius's law with an assumed, and not calculated, attempt frequency of 10¹³ per second. It leaves out getting away on the far side, and the atom's leaving by easier ways.", "at_100_C": {"r²SCAN+rVV10": -4.3, "HSE06+rVV10": -1.3, "rev-vdW-DF2": -4.6, "RPBE": -3.2, "spread_in_decades": 3.2}, "at_400_C": {"r²SCAN+rVV10": 3.4, "HSE06+rVV10": 5.1, "rev-vdW-DF2": 3.3, "RPBE": 4.0, "spread_in_decades": 1.8}}, "landing_from_above": {"height_A": 1.03, "nearest_neighbours_A": {"S": [2.18, 2.18, 2.27], "Ti": [2.58, 2.66, 2.66]}, "guest_hirshfeld_moment_muB": 2.77, "guest_bader_charge_e": 0.6, "largest_move_of_a_sheet_atom_A": 0.3, "cell_moment_muB": {"r²SCAN+rVV10": 0.03, "HSE06+rVV10": 0.0, "rev-vdW-DF2": 0.58, "RPBE": 0.48}, "work_function_of_the_upper_face_eV": 5.47}, "landing_from_below": {"height_A": -1.59, "nearest_neighbours_A": {"S": [2.14, 2.14, 2.14], "Ti": [2.64, 2.64, 2.67]}, "guest_hirshfeld_moment_muB": 2.42, "guest_bader_charge_e": 0.49, "largest_move_of_a_sheet_atom_A": 0.32, "cell_moment_muB": {"r²SCAN+rVV10": 0.01, "HSE06+rVV10": 0.0, "rev-vdW-DF2": 0.71, "RPBE": 0.54}, "work_function_of_the_upper_face_eV": 5.66}, "top_of_the_path": {"height_A": -0.64, "nearest_neighbours_A": {"S": [2.14, 2.24, 2.42], "Ti": [2.54, 2.62, 2.83]}, "guest_hirshfeld_moment_muB": 2.86, "guest_bader_charge_e": 0.69, "sheet_bonds_opened": ["S–Ti from 2.41 to 4.46 Å"], "largest_move_of_a_sheet_atom_A": 1.15, "cell_moment_muB": {"r²SCAN+rVV10": 0.0, "HSE06+rVV10": 0.0, "rev-vdW-DF2": 0.76, "RPBE": 0.26}, "work_function_of_the_upper_face_eV": 5.6, "energy_of_bending_the_sheet_alone_eV": 2.69}, "path": {"about": "From above to below, in r²SCAN+rVV10, without the finer mesh. Energies count from the landing from above, and the images' include the smearing's entropy.", "steps": [{"minimum_eV": 0.0, "height_A": 1.03, "nearest_neighbours_A": {"S": [2.18, 2.18, 2.27], "Ti": [2.58, 2.66, 2.66]}}, {"hop": "climbed", "top_eV": 1.09, "images_height_A": [1.03, 1.02, 0.92, 0.72, 0.56, 0.9, 1.05, 1.17, 1.29], "images_eV": [0.0, 0.16, 0.73, 1.09, 0.98, 0.79, 0.47, -0.03, -0.21], "images_cell_moment_muB": [0.0, 0.0, 0.0, 0.0, 0.0, 0.0, 0.0, 0.0, 0.0]}, {"minimum_eV": -0.18, "height_A": 1.29, "nearest_neighbours_A": {"S": [2.14, 2.2, 2.23, 2.56], "Ti": [2.52, 2.6, 2.62]}}, {"hop": "climbed", "top_eV": 1.29, "images_height_A": [1.29, 1.05, 0.69, -0.39, -1.09, -0.64, -0.8, -1.38, -1.59], "images_eV": [-0.21, 0.45, 0.93, 1.22, 0.73, 1.29, 1.28, 0.06, -0.41], "images_cell_moment_muB": [0.0, 0.0, 0.0, 0.0, 0.0, 0.0, 0.0, 0.0, 0.0], "its_dips_relaxed": [{"minimum_eV": 0.68, "height_A": -1.03, "nearest_neighbours_A": {"S": [2.19, 2.24, 2.27, 2.42], "Ti": [2.52, 2.73]}}]}, {"minimum_eV": -0.41, "height_A": -1.59, "nearest_neighbours_A": {"S": [2.14, 2.14, 2.14], "Ti": [2.64, 2.64, 2.67]}}], "crosses_this_far_from_the_axis_A": 1.6, "higher_paths_tops_eV": [1.42]}, "structures": {"about": "Cartesian positions in Å, from r²SCAN+rVV10, of the guest and of 24 of the sheet's atoms about its way.", "cell": [[13.645, 0.0, 0.0], [-6.822, 11.817, 0.0], [0.0, 0.0, 17.0]], "empty": ["Ti -1.99 1.11 -0.25", "S -1.68 -0.97 -1.39", "Ti -3.43 4.00 0.07", "S -1.72 2.87 1.35", "S -3.55 2.06 -1.51", "Ti -0.02 -2.27 -0.25", "S 1.62 -2.92 1.35", "S 0.01 -4.10 -1.51", "Ti 2.00 1.15 -0.21", "S 3.35 0.04 1.37", "S 1.65 -0.95 -1.35", "Ti 0.01 3.92 -0.02", "S 1.71 2.89 1.37", "S 0.00 1.90 -1.35", "S -1.72 4.93 -1.38", "Ti 3.41 -1.94 -0.01", "Ti 5.22 0.99 0.05", "S 5.14 -0.98 -1.38", "Ti 3.46 4.02 0.05", "S 3.56 2.05 -1.51", "S 1.72 4.94 -1.39", "S -3.34 0.03 1.36", "Ti -3.42 -1.97 0.00", "S -1.64 -2.91 1.36"], "landing_from_above": ["Fe 0.00 1.82 1.20", "Ti -2.11 1.03 -0.21", "S -1.70 -0.97 -1.41", "Ti -3.49 3.97 0.04", "S -1.87 2.90 1.50", "S -3.59 2.08 -1.52", "Ti 0.00 -2.26 -0.26", "S 1.63 -2.90 1.33", "S 0.00 -4.08 -1.52", "Ti 2.11 1.03 -0.20", "S 3.43 -0.02 1.39", "S 1.71 -0.97 -1.41", "Ti 0.00 4.12 0.04", "S 1.87 2.90 1.49", "S 0.00 1.81 -1.07", "S -1.70 4.91 -1.36", "Ti 3.43 -1.97 -0.03", "Ti 5.26 0.98 0.01", "S 5.14 -0.99 -1.42", "Ti 3.49 3.97 0.04", "S 3.59 2.09 -1.51", "S 1.70 4.91 -1.36", "S -3.43 -0.02 1.39", "Ti -3.44 -1.97 -0.04", "S -1.63 -2.90 1.33"], "landing_from_below": ["Fe 0.00 0.01 -1.72", "Ti -1.92 1.13 -0.28", "S -1.84 -1.07 -1.53", "Ti -3.44 4.01 0.06", "S -1.70 2.85 1.35", "S -3.54 2.04 -1.52", "Ti 0.00 -2.24 -0.29", "S 1.61 -2.90 1.35", "S 0.00 -4.10 -1.53", "Ti 1.92 1.13 -0.28", "S 3.31 0.06 1.34", "S 1.84 -1.06 -1.53", "Ti 0.00 3.99 0.07", "S 1.70 2.85 1.35", "S 0.00 2.14 -1.55", "S -1.72 4.97 -1.35", "Ti 3.44 -2.00 0.07", "Ti 5.17 0.97 0.07", "S 5.15 -0.99 -1.35", "Ti 3.44 4.01 0.06", "S 3.54 2.04 -1.52", "S 1.72 4.97 -1.35", "S -3.31 0.06 1.33", "Ti -3.43 -2.00 0.07", "S -1.61 -2.90 1.35"], "top_of_the_path": ["Fe 0.47 1.22 -0.76", "Ti -2.13 1.20 -0.44", "S -1.55 -0.95 -1.35", "Ti -3.56 4.08 -0.07", "S -1.77 2.95 1.08", "S -3.77 2.12 -1.65", "Ti -0.05 -2.28 0.02", "S 1.65 -2.94 1.55", "S 0.00 -4.01 -1.39", "Ti 2.67 0.97 0.49", "S 3.89 -0.20 1.93", "S 1.66 -0.69 -0.79", "Ti -0.21 3.95 -0.50", "S 1.29 2.66 0.99", "S -0.61 2.38 -2.20", "S -1.97 5.13 -1.61", "Ti 3.61 -2.10 0.37", "Ti 5.48 0.93 0.20", "S 5.13 -1.04 -1.18", "Ti 3.47 4.00 -0.14", "S 3.67 1.86 -1.33", "S 1.74 4.90 -1.56", "S -3.29 0.09 1.27", "Ti -3.39 -1.97 -0.06", "S -1.74 -2.94 1.46"]}, "run_times": ["relaxation with r²SCAN+rVV10 in our DFT code (3 atoms): 6 s on 8 vCPUs (AMD EPYC).", "starting structures, relaxed by the learned potential PET-MAD-S 1.6 (47 atoms): 35 s on 4 vCPUs (AMD EPYC).", "r²SCAN+rVV10 relaxations in our DFT code, with searches for lower electronic states, 26 runs (47 to 48 atoms): 149 to 1,330 s each on 16 vCPUs (AMD EPYC, Intel Xeon).", "a search for resting places and paths, by the learned potential PET-MAD-S 1.6 (48 atoms): 399 s on 8 vCPUs (AMD EPYC).", "r²SCAN+rVV10 climbing elastic band in our DFT code, with a search for lower electronic states at its top, 3 runs (48 atoms): 2,323 to 5,642 s each on 16 vCPUs (AMD EPYC, Intel Xeon).", "single points in our DFT code, with searches for lower electronic states, by r²SCAN+rVV10, rev-vdW-DF2, RPBE, 5 runs (1 to 48 atoms): 384 to 1,487 s each on 16 vCPUs (AMD EPYC, Intel Xeon).", "HSE06+rVV10 single point in our DFT code, started from r²SCAN+rVV10's, with searches for lower electronic states, 3 runs (48 atoms): 35 to 41 s each on one H100.", "single points in our DFT code, with searches for lower electronic states, by r²SCAN+rVV10 (47 atoms): 498 s on 16 vCPUs (Intel Xeon).", "HSE06+rVV10 single point in our DFT code, started from r²SCAN+rVV10's, with searches for lower electronic states (1 atoms): 28 s on one H200.", "HSE06+rVV10 single point in our DFT code, started from r²SCAN+rVV10's, with searches for lower electronic states (47 atoms): 1,443 s on 16 vCPUs (AMD EPYC).", "r²SCAN+rVV10 relaxation of the solid metal in our DFT code (1 atoms): 9 s on 8 vCPUs (AMD EPYC)."]}